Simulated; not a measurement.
{"material": "amorphous SiO₂/largely crystalline HfO₂ with an oxide layer of 75% Sc and 25% Zr", "family": "dipole layers between amorphous silica and largely crystalline hafnia", "design": {"dopant": "Sc", "codopant": "Zr", "share": 25}, "added_cations_1e14_per_cm2": {"Sc": 5.44, "Zr": 1.81}, "method": "Learned potentials made this structure. NEP89 quenched the two films, and PET-MAD relaxed them, and then, with every mass set to 25 u, melted the middle of the stack at 5000 K, held it at 3200 K for 4.5 ps, cooled it to 1400 K in 9 ps and then to 100 K, and relaxed it. r²SCAN at 500 eV (PAW, Γ point, dipole correction) then relaxed it for up to 12 steps, towards 0.12 eV/Å. Atoms tagged 0 stayed where the potentials put them, and those tagged 2 moved as one body. The undoped stacks' and crystalline oxides' values were calculated beforehand in the DFT code, with the same PAW files. A threshold shift is the vacuum step of a blank, which is the same stack with a layer of HfO₂, less this stack's.", "check_against_measurements": "This method missed its check: for six elements, differences between mean shifts were 0.32 V off, where 0.25 was allowed and predicting no change gives 0.44. That supports a large change's direction, and not its size. The other quantities are unchecked. Measured with Sc alone, in other stacks: −0.05 V for a whole film of its oxide, with fixed charge taken out (Adachi et al., ECS Transactions 11(4), 157, 2007). No measured shift was compared for Zr.", "limits": "There is no silicon channel, gate metal or fixed charge, and the layer was put at the interface by hand. The potentials have no explicit long-range electrostatics. PET-MAD's energies favour large dipoles more than r²SCAN's do, so it probably exaggerates differences between layers. The slab's free faces can set its gap. The melt's height is fixed by an assumed volume for each oxide, which the added thickness mostly repeats.", "note": "This is one small glass. Its step scatters from glass to glass by 0.6 to 1.2 V, depending on the layer, so only the mean of many is a prediction. A state's shares are as the DFT code divides it among the atoms, and another division would give other shares.", "zero_of_the_shifts": "The blank only adds HfO₂ to HfO₂, which should shift nothing, yet its vacuum step lies 0.26 ± 0.05 V from that of the stack with no layer, for an unknown cause. So the zero of these shifts is unsure by about that much, and those from the blank were mostly more negative than the measured ones. This layer's mean shift is negative from the blank and positive from the stack with no layer, so the calculation doesn't show which way it moves a threshold.", "threshold_shift_of_all_cells_V": {"mean": -0.124, "standard_error": 0.065, "cells": 127, "mean_from_the_stack_with_no_layer": 0.14}, "r2SCAN": {"vacuum_step_hafnia_less_silica_eV": -0.244, "slab_gap_eV": 4.213, "highest_filled_state_shares": {"Si": 0.0, "O": 0.96, "Hf": 0.04, "Sc": 0.0, "Zr": 0.0}, "lowest_empty_state_shares": {"Si": 0.17, "O": 0.55, "Hf": 0.09, "Sc": 0.12, "Zr": 0.07}, "threshold_shift_V": -0.607, "largest_force_left_eV_per_angstrom": 0.103, "dopants": {"Sc": {"effective_coordination_number": 5.35, "oxygen_bond_angstrom": 2.108, "share_of_its_oxygens_on_Si": 0.61, "share_of_its_oxygens_on_Hf": 0.52}, "Zr": {"effective_coordination_number": 3.81, "oxygen_bond_angstrom": 1.975, "share_of_its_oxygens_on_Si": 0.5, "share_of_its_oxygens_on_Hf": 0.38}}, "Si_O_Si_bridges": 37, "oxygens_on_one_Si": 24, "O_O_bonds": 0}, "structure_from_the_learned_potentials": {"cell_angstrom": [10.5, 10.5, 29.0], "elements": "Si O Si O O O O O O Si O O O O Si Si O Si O Si O O O O Si O Si Si O O Si O O Si Si Si O O O Si O Si O O O Si Si Si Si O O O O O O O O O O O Si Si O O Si O O Si O O O O O O O Hf Hf O O Hf O O O Hf O O Hf O Hf O O Hf O Hf O O Hf Hf O O Hf O O Hf O O O O Hf Hf Hf O O O O O Hf O Hf O O O O O O O O Hf Hf O O O Hf Hf Hf O O O O O O Hf Hf O O O O Sc O Sc Zr O O O O O O Zr O O Sc Sc Sc Sc O", "tags": "000101000011010100011110011110011111011001010010000110010001110111100011112121111121212121212111112212112121222211122122222112111221221212221222111111111111111111111", "positions_angstrom": [[9.522, 5.212, 6.492], [1.116, 10.161, 7.703], [8.882, 2.516, 6.485], [4.274, 2.976, 16.426], [2.77, 6.05, 5.66], [6.902, 4.461, 12.473], [8.828, 3.955, 5.708], [6.67, 3.954, 9.058], [2.35, 8.626, 5.778], [1.227, 9.735, 6.113], [8.832, 6.074, 12.71], [0.423, 4.442, 11.825], [7.623, 1.512, 6.218], [4.143, 8.12, 10.254], [9.323, 7.994, 6.432], [3.4, 4.542, 9.203], [2.025, 3.406, 5.397], [4.542, 7.228, 8.943], [2.175, 1.933, 7.448], [3.288, 1.679, 16.389], [0.136, 1.269, 9.214], [4.156, 3.165, 9.53], [1.809, 1.952, 15.817], [5.944, 7.46, 8.124], [6.15, 8.318, 6.744], [3.424, 0.52, 12.558], [7.246, 9.763, 13.88], [0.043, 8.029, 9.419], [2.516, 0.623, 9.964], [8.635, 5.38, 7.86], [1.447, 2.0, 5.991], [8.62, 1.27, 10.603], [4.581, 5.956, 12.822], [3.55, 7.273, 16.356], [7.826, 5.439, 11.564], [0.981, 5.606, 10.907], [1.71, 0.561, 5.27], [1.447, 9.417, 11.852], [7.272, 9.496, 15.476], [3.375, 7.465, 6.228], [9.518, 6.581, 5.65], [8.497, 6.26, 14.291], [7.717, 8.217, 6.324], [4.459, 5.725, 9.516], [3.365, 7.484, 7.853], [2.111, 4.739, 6.373], [2.521, 8.187, 11.103], [8.258, 4.146, 8.835], [6.875, 0.624, 7.384], [3.033, 4.495, 7.669], [9.944, 7.774, 7.938], [9.057, 7.736, 17.276], [10.344, 6.595, 10.226], [5.924, 9.937, 6.836], [8.842, 2.826, 8.083], [8.564, 9.493, 12.988], [4.935, 7.755, 5.773], [0.576, 4.932, 6.872], [10.242, 9.147, 5.744], [1.644, 8.259, 9.676], [9.214, 0.322, 9.446], [5.705, 2.678, 9.473], [5.98, 1.523, 8.377], [9.722, 9.34, 9.955], [2.152, 0.465, 11.61], [8.676, 4.41, 10.434], [5.949, 8.971, 13.237], [1.67, 0.915, 8.6], [10.326, 1.927, 6.113], [8.086, 10.448, 8.23], [1.972, 4.813, 9.892], [0.993, 1.481, 12.026], [6.482, 4.089, 16.046], [4.907, 8.323, 16.66], [1.437, 4.6, 23.726], [7.217, 7.857, 16.582], [8.442, 6.044, 22.195], [3.925, 3.787, 19.007], [9.141, 3.387, 18.895], [10.354, 4.963, 19.469], [8.534, 6.042, 20.028], [0.919, 7.193, 14.254], [6.685, 2.209, 21.72], [6.841, 7.036, 19.546], [1.43, 2.156, 23.663], [6.768, 0.822, 13.903], [3.186, 3.452, 23.302], [6.627, 8.727, 18.486], [6.687, 3.459, 23.306], [3.942, 5.907, 15.396], [4.94, 9.85, 23.722], [2.984, 2.206, 19.629], [10.184, 7.452, 21.705], [3.199, 7.106, 19.517], [9.121, 7.703, 14.757], [1.456, 0.866, 20.121], [10.388, 8.838, 13.537], [6.865, 2.398, 12.608], [6.69, 10.179, 21.909], [8.443, 9.856, 23.72], [6.674, 1.899, 19.453], [3.19, 4.923, 21.91], [1.154, 3.334, 19.517], [4.848, 9.95, 17.883], [10.187, 10.178, 21.898], [4.893, 1.097, 20.022], [3.185, 2.202, 21.714], [3.912, 6.317, 17.792], [4.94, 0.793, 22.2], [10.19, 8.705, 23.288], [1.438, 0.79, 22.187], [10.179, 2.206, 21.708], [10.371, 0.856, 17.737], [6.934, 6.487, 14.73], [6.592, 3.642, 18.578], [8.438, 2.164, 23.672], [4.94, 6.041, 22.199], [6.236, 0.985, 17.677], [3.191, 8.704, 23.292], [6.7, 7.457, 21.714], [3.194, 7.45, 21.71], [3.192, 10.175, 21.902], [4.934, 4.602, 23.73], [5.986, 2.079, 10.915], [1.456, 6.166, 20.017], [1.44, 7.408, 23.658], [8.384, 0.986, 20.043], [10.229, 1.744, 19.505], [5.061, 4.574, 17.591], [8.45, 7.413, 23.67], [6.689, 4.929, 21.916], [9.223, 5.28, 15.354], [8.438, 0.797, 22.194], [1.439, 6.036, 22.191], [0.048, 6.864, 16.277], [4.933, 2.159, 23.676], [1.933, 7.372, 16.903], [4.945, 7.409, 23.668], [8.439, 4.607, 23.727], [10.189, 4.923, 21.906], [5.019, 6.346, 20.088], [6.695, 8.706, 23.298], [10.185, 3.453, 23.298], [1.441, 9.85, 23.713], [4.274, 0.522, 15.693], [8.854, 2.591, 12.962], [0.115, 10.188, 14.84], [6.197, 2.046, 15.726], [3.253, 1.034, 17.908], [8.32, 4.134, 17.042], [10.012, 2.629, 11.469], [3.258, 8.278, 14.957], [6.962, 6.622, 10.944], [6.703, 6.127, 17.724], [10.331, 5.324, 17.566], [3.517, 8.337, 12.468], [8.591, 2.388, 16.076], [10.352, 1.358, 15.923], [1.966, 6.691, 11.676], [5.521, 2.944, 13.969], [4.138, 9.791, 13.94], [2.881, 6.767, 13.702], [5.538, 4.934, 14.262], [5.418, 7.457, 11.936], [3.652, 8.939, 19.092]]}, "structure_after_r2SCAN": {"cell_angstrom": [10.5, 10.5, 29.0], "elements": "Si O Si O O O O O O Si O O O O Si Si O Si O Si O O O O Si O Si Si O O Si O O Si Si Si O O O Si O Si O O O Si Si Si Si O O O O O O O O O O O Si Si O O Si O O Si O O O O O O O Hf Hf O O Hf O O O Hf O O Hf O Hf O O Hf O Hf O O Hf Hf O O Hf O O Hf O O O O Hf Hf Hf O O O O O Hf O Hf O O O O O O O O Hf Hf O O O Hf Hf Hf O O O O O O Hf Hf O O O O Sc O Sc Zr O O O O O O Zr O O Sc Sc Sc Sc O", "tags": "000101000011010100011110011110011111011001010010000110010001110111100011112121111121212121212111112212112121222211122122222112111221221212221222111111111111111111111", "positions_angstrom": [[9.522, 5.212, 6.492], [1.116, 10.161, 7.703], [8.882, 2.516, 6.485], [4.753, 2.837, 16.506], [2.77, 6.05, 5.66], [7.109, 4.405, 12.426], [8.828, 3.955, 5.708], [6.67, 3.954, 9.058], [2.35, 8.626, 5.778], [1.227, 9.735, 6.113], [9.062, 6.022, 12.696], [0.536, 4.448, 11.821], [7.623, 1.512, 6.218], [4.198, 8.169, 10.212], [9.323, 7.994, 6.432], [3.423, 4.54, 9.197], [2.025, 3.406, 5.397], [4.542, 7.228, 8.943], [2.175, 1.933, 7.448], [3.822, 1.516, 16.333], [0.144, 1.28, 9.233], [4.171, 3.165, 9.526], [2.315, 1.815, 15.85], [5.944, 7.46, 8.124], [6.15, 8.318, 6.744], [3.598, 0.474, 12.471], [7.536, 9.66, 13.82], [0.088, 8.035, 9.414], [2.566, 0.62, 9.918], [8.635, 5.38, 7.86], [1.447, 2.0, 5.991], [8.634, 1.261, 10.642], [4.918, 5.964, 12.781], [4.017, 7.075, 16.332], [8.017, 5.423, 11.562], [1.06, 5.628, 10.909], [1.71, 0.561, 5.27], [1.606, 9.404, 11.821], [7.545, 9.317, 15.398], [3.375, 7.465, 6.228], [9.518, 6.581, 5.65], [8.856, 6.113, 14.307], [7.717, 8.217, 6.324], [4.468, 5.734, 9.528], [3.365, 7.484, 7.853], [2.111, 4.739, 6.373], [2.632, 8.178, 11.088], [8.258, 4.146, 8.835], [6.875, 0.624, 7.384], [3.033, 4.495, 7.669], [9.944, 7.774, 7.938], [9.516, 7.538, 17.324], [10.405, 6.611, 10.245], [5.924, 9.937, 6.836], [8.842, 2.826, 8.083], [8.842, 9.268, 12.958], [4.935, 7.755, 5.773], [0.576, 4.932, 6.872], [10.242, 9.147, 5.744], [1.692, 8.251, 9.672], [9.21, 0.32, 9.466], [5.72, 2.672, 9.487], [5.98, 1.523, 8.377], [9.764, 9.35, 9.94], [2.294, 0.463, 11.582], [8.788, 4.382, 10.388], [6.185, 8.997, 13.135], [1.67, 0.915, 8.6], [10.326, 1.927, 6.113], [8.086, 10.448, 8.23], [1.991, 4.814, 9.859], [1.155, 1.488, 12.016], [6.972, 3.852, 16.026], [5.361, 8.088, 16.727], [2.119, 4.099, 23.617], [7.689, 7.677, 16.513], [9.124, 5.544, 22.087], [4.835, 3.279, 19.171], [9.88, 2.973, 18.782], [11.004, 4.562, 19.362], [9.197, 5.6, 19.922], [1.251, 7.095, 14.276], [7.367, 1.708, 21.611], [7.553, 6.707, 19.458], [2.112, 1.656, 23.554], [7.276, 0.762, 13.832], [3.868, 2.951, 23.193], [7.189, 8.465, 18.509], [7.369, 2.958, 23.197], [4.274, 5.785, 15.261], [5.622, 9.35, 23.614], [3.601, 1.816, 19.548], [10.866, 6.951, 21.596], [3.845, 6.706, 19.459], [9.444, 7.562, 14.828], [2.115, 0.416, 20.017], [10.665, 8.665, 13.494], [7.111, 2.319, 12.513], [7.372, 9.678, 21.8], [9.125, 9.356, 23.611], [7.332, 1.572, 19.344], [3.872, 4.422, 21.802], [1.871, 2.903, 19.37], [5.45, 9.65, 18.111], [10.868, 9.677, 21.79], [5.611, 0.499, 19.895], [3.867, 1.701, 21.606], [4.443, 5.946, 17.685], [5.622, 0.293, 22.091], [10.872, 8.205, 23.18], [2.12, 0.29, 22.079], [10.861, 1.705, 21.6], [10.936, 0.412, 17.636], [7.297, 6.311, 14.765], [7.385, 3.366, 18.527], [9.12, 1.663, 23.563], [5.622, 5.54, 22.09], [6.774, 0.763, 17.567], [3.873, 8.203, 23.184], [7.382, 6.956, 21.605], [3.876, 6.95, 21.601], [3.874, 9.674, 21.793], [5.616, 4.102, 23.622], [6.014, 2.081, 10.922], [2.146, 5.682, 19.925], [2.121, 6.908, 23.549], [9.016, 0.593, 19.916], [10.886, 1.304, 19.398], [5.725, 4.283, 17.699], [9.132, 6.912, 23.562], [7.371, 4.429, 21.808], [9.651, 5.137, 15.309], [9.12, 0.297, 22.085], [2.121, 5.536, 22.083], [0.496, 6.694, 16.298], [5.615, 1.658, 23.567], [2.419, 7.145, 16.9], [5.627, 6.909, 23.56], [9.121, 4.106, 23.618], [10.871, 4.423, 21.797], [5.723, 5.917, 19.934], [7.377, 8.206, 23.19], [10.867, 2.952, 23.189], [2.123, 9.35, 23.604], [4.749, 0.56, 15.379], [9.075, 2.65, 12.88], [0.552, 10.056, 14.692], [6.618, 1.84, 15.647], [3.867, 0.709, 17.785], [8.872, 3.894, 16.991], [10.192, 2.636, 11.395], [3.705, 8.17, 14.969], [7.182, 6.619, 10.931], [7.291, 5.884, 17.643], [10.858, 5.08, 17.498], [3.671, 8.287, 12.443], [9.203, 2.2, 16.024], [10.898, 1.147, 15.897], [2.085, 6.682, 11.66], [5.858, 2.837, 13.943], [4.356, 9.733, 13.866], [3.203, 6.696, 13.7], [5.86, 4.827, 14.235], [5.618, 7.478, 11.86], [4.176, 8.571, 19.153]]}, "run_times": ["melt and quench of 2 cells with the learned potential PET-MAD, 64 runs (165 atoms): 1,986 to 4,777 s each on 4 vCPUs (AMD EPYC, Intel Xeon).", "r²SCAN relaxation, 128 runs (165 atoms): 116 to 967 s each on 16 vCPUs (AMD EPYC, Intel Xeon).", "HSE06 single point, 4 runs (165 atoms): 430 to 681 s each on 16 vCPUs (AMD EPYC)."]}